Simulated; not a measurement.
{"formula": "Ca3AuSi2", "space_group": "P2_1/c", "property": "plasma frequency and Fermi velocity", "method": {"name": "r²SCAN", "program": "The DFT code and BoltzTraP2 26.3.1", "known_error": "In our tests on 28 metals, its plasma frequencies missed the measured ones by 13% in the median and were mostly too high, most of all in the magnets Fe and FeSn, at 1.7 and 2.6 times the measured."}, "notes": ["BoltzTraP2 interpolated the bands from 15951 irreducible k-points. The sums over the Fermi surface are at 300 K, without spin–orbit coupling. The plasma frequency is Drude's, unscreened. All electrons are taken to have one mean free path λ, which isn't calculated. Correlations that make electrons heavier are left out."], "values": {"plasma_frequency_eV": 1.27, "rms_fermi_velocity_1e5_m_per_s": 2.16, "resistivity_times_mean_free_path_1e-16_ohm_m2": 72.1, "lowest_plasma_frequency_eV": 0.78, "highest_plasma_frequency_eV": 1.56, "resistivity_times_mean_free_path_along_best_axis_1e-16_ohm_m2": 51.5, "resistivity_times_mean_free_path_along_worst_axis_1e-16_ohm_m2": 157}, "structure": {"cell": {"a": 5.853, "b": 10.808, "c": 9.933, "beta": 105.81}, "sites": [["Ca", "4e", 0.1672, 0.2321, 0.345], ["Ca", "4e", 0.2272, 0.6047, 0.9733], ["Ca", "4e", 0.3057, 0.5375, 0.608], ["Au", "4e", 0.3895, 0.7031, 0.2865], ["Si", "4e", 0.1575, 0.5088, 0.2803], ["Si", "4e", 0.3201, 0.131, 0.6299]], "relaxed_in": "r²SCAN", "starting_structure": "a calculated one from the Alexandria database"}, "ground_state": {"method": "r²SCAN", "program": "dft", "energy_above_hull_meV_per_atom": 80, "magnetic_order": "none"}, "notes_on_the_results": {"notes": ["The plasma frequency is 1.56 eV at 2° from c, 1.35 along b and 0.78 at 2° from the normal to the bc plane, with a root mean square of 1.27. On their own k-mesh, these sums have 0.33 states per eV and atom at the Fermi level.", "The resistivity times λ is 51.5 × 10⁻¹⁶ Ω m² at 3° from c, 63.3 along b and 157 at 3° from the normal to the bc plane, with a harmonic mean of 72.1."]}, "run_times": {"this_property": ["r²SCAN single point with band energies, 27 runs (24 atoms, 72 k-points): from 45 s (bands at 320 k-points) to 7.8 min (bands at 1,450 k-points) on 16 vCPUs, summing to 93 min.", "BoltzTraP2, band interpolation and Boltzmann transport, 5 runs (24 atoms, 6 bands): from 2 s (48 irreducible k-points) to 15 s (2,022 irreducible k-points) on 4 vCPUs (AMD EPYC), summing to 25 s.", "BoltzTraP2, band interpolation and Boltzmann transport, 2 runs (24 atoms, 6 bands): 81 s (5,627 irreducible k-points) and 12 min (15,951 irreducible k-points) on 32 vCPUs (AMD EPYC).", "Together these used 32 vCPU-hours."]}}